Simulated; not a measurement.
{"formula": "CaLaPtGe2", "space_group": "C2/m", "property": "vacancy", "of": {"defect": "Pt vacancy", "charge": 0}, "method": {"name": "r²SCAN supercell, relaxed in a fixed cell", "program": "dft", "known_error": "In 25 pure metals the vacancy's energy was 0.3 eV from the measured one on average and up to 1.1 eV off; no alloy or metallic compound was checked, and of magnetic compounds only two oxides, whose O vacancies were 0.3 and 0.9 eV too high."}, "notes": ["It is in a supercell of 50 atoms that repeats every 11.1 Å.", "In the compound the chemical potential of Pt is at most its element's, and wherever it is lower, the vacancy costs less by as much.", "The values leave out spin–orbit coupling."], "caution": "The crystal's structure or ground state is in some doubt; see the notes after the results.", "structure": {"cell": {"a": 11.084, "b": 4.356, "c": 11.511, "beta": 121.44}, "sites": [["Ca", "4i", 0.1958, 0, 0.1017], ["La", "4i", 0.0548, 0, 0.3469], ["Pt", "4i", 0.25, 0, 0.6874], ["Ge", "4i", 0.3712, 0, 0.4159], ["Ge", "4i", 0.4964, 0, 0.1105]], "relaxed_in": "r²SCAN", "starting_structure": "a calculated one from the Open Quantum Materials Database"}, "values": {"formation_energy_with_its_atom_put_in_its_element_eV": 2.33, "the_same_with_no_atom_moved_eV": 2.38, "element_as": "fcc Pt (space group Fm-3m)", "change_of_net_moment_muB": 0.0}, "ground_state": {"method": "r²SCAN", "program": "dft", "energy_above_hull_meV_per_atom": 0, "magnetic_order": "none"}, "notes_on_the_results": {"notes": ["Relaxing moves the nearest atoms: 3 Ge by 0.02 Å outwards on average.", "A learned potential (PET-OMat) gave DFT its first guess, and found no other low minimum by pushing the atoms around this vacancy.", "The remaining notes are on the crystal's structure and ground state.", "The crystal's relaxation moved far from the starting structure."]}, "run_times": {"this_property": ["The learned potential PET-OMat, relaxations of a supercell with a vacancy (49 atoms, 1 defect position): 33 s on 16 vCPUs (AMD EPYC).", "r²SCAN relaxation in a fixed cell, 2 runs (20 k-points): 46 s (49 atoms, 5 steps) and 92 s (50 atoms, 4 steps) on 16 vCPUs.", "r²SCAN single point, 5 runs: from 44 s (10 atoms, 600 k-points) to 2.0 min (49 atoms, 20 k-points, spin-polarised) on 16 vCPUs, summing to 6.7 min.", "r²SCAN single point (10 atoms, 100 k-points): 24 s on 4 vCPUs (Intel Xeon).", "Together these used 2.6 vCPU-hours.", "Its runs, timed or not, include those on the perfect crystal, but not any shared ones behind its element's energy."]}}